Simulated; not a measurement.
{"formula": "Hg2UF6", "space_group": "P-31m", "property": "magnetic ground state among collinear orders", "method": {"name": "r²SCAN+rVV10", "program": "dft", "known_error": "On compounds of Ce, Yb and the actinides in our tests, it told rightly whether a magnet has a net moment or is an antiferromagnet in 29 of 41, and gave moments to 30 of 43 that have no magnetic order. Its competing phases and elements may have used any of our builds. Put on one zero, their energies agreed within 0.13 meV per atom in nine of ten, but about one magnetic run in fifty ended in another state."}, "notes": ["The moments are spins alone, and a site's is that within a sphere whose radius is about 0.4 of its atom's shortest bond.", "The values with spin–orbit coupling rest on a further run, with no atom moved and the spins started along c. All the others leave it out. A small change in an actinide's spin doesn't show that the coupling matters little.", "The polarisation is averaged over about 0.1 eV.", "A partly filled 5f shell has several states in r²SCAN, and a calculation can end in one that is up to 0.1 eV per atom above the lowest, with another gap and another ranking of the magnetic orders. In our tests against measurement, r²SCAN bound uranium's fluorides and chlorides too strongly, by 0.06 to 0.24 eV per atom, and most at its highest valences.", "The moments on uranium are the spins alone, without the orbital moment, which opposes the spin and is usually as large or larger. The real moments on uranium, and their order, may be quite different, or they may vanish.", "r²SCAN+rVV10 can give a metal moments that are too large, or that the real one lacks, and can choose the wrong order."], "caution": "Some of these results are doubtful; see the notes after them.", "structure": {"cell": {"a": 4.944, "c": 7.28}, "sites": [["Hg", "2c", "1/3", "2/3", 0], ["U", "1b", 0, 0, 0.5], ["F", "6k", 0.334, 0, 0.3266]], "relaxed_in": "r²SCAN+rVV10", "starting_structure": "a calculated one from the Alexandria database"}, "values": {"magnetic_order": "ferromagnetic", "kind_of_order_is_decided_in_this_method": false, "net_moment_μB_per_formula_unit": 1.0, "magnetisation_T": 0.076, "site_moments_μB": {"U": 0.87}, "spin_polarisation_at_fermi_level_percent": 77, "with_spin_orbit": {"sizes_of_spin_moments_μB": {"U": 0.8}, "net_spin_moment_μB_per_formula_unit": 0.94}, "without_it_on_the_same_k_points": {"sizes_of_spin_moments_μB": {"U": 0.88}, "net_spin_moment_μB_per_formula_unit": 1.01}, "list_of_orders": [{"order": "spins opposed in none of the U–U pairs at 4.93 Å and all at 7.41 Å", "energy_meV_per_magnetic_atom": -0.1}, {"order": "parallel spins", "energy_meV_per_magnetic_atom": 0}, {"order": "spins opposed in 2/3 of the U–U pairs at 4.93 Å and all at 7.41 Å", "energy_meV_per_magnetic_atom": 0.7}, {"order": "spins opposed in 2/3 of the U–U pairs at 4.93 Å and none at 7.41 Å", "energy_meV_per_magnetic_atom": 0.7}]}, "ground_state": {"method": "r²SCAN+rVV10", "program": "dft", "energy_above_hull_meV_per_atom": 30}, "notes_on_the_results": {"notes": ["By their coarse meshes of k-points, the list's energies can be several meV off.", "The magnetic order is undecided, since the lowest states are too close to rank with confidence. One of them has opposed spins and no net moment, and the values are for another.", "This is the lowest state found from 11 collinear starts. The list's distances and energies, per U, are from rougher runs with fewer k-points, on the structure to which parallel spins first relaxed. With the two compared states relaxed and with the full k-points, the best other state lies within 0.1 meV per U of it. The list leaves out the state without moments, which lies at +418.", "r²SCAN puts the filled 5f levels of uranium too high and the empty ones too low, which can close a gap, and then makes its magnetic order and spin polarisation unreliable. Such salts are usually insulators, so the real crystal may well have a gap."]}}